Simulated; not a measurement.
{"formula": "Ba2Ag", "space_group": "Pnma", "property": "orbital make-up of the electronic states", "method": {"name": "r²SCAN+rVV10, with Löwdin's projections of the states", "program": "our DFT code", "known_error": "In our tests on 61 crystals, our DFT code and VASP agreed within 0.05 eV on a centre and 1 point on a share nine times in ten, but another choice of orbitals often changes a share by 10 to 60% of itself, and typically moves a centre by 0.1 eV, or by 0.3 for an early metal's d and 0.7 for a metal's p."}, "notes": ["Our DFT code projects the states on free atoms' orbitals, made orthogonal by Löwdin's method, and our own script averages over energy, so counts and shares are approximate.", "A shell's centre is the mean energy of the middle 80% of its filled states, over all its element's atoms, and its marks are the means around their 10% and 90% points. Its count includes its share of the bonds, so a formally empty shell has one too.", "Energies are from the Fermi level, and states are counted down to −12 eV, or −17 for Ba 5p. A shell may have gaps between its marks, so its centre is a mean and needn't be a level. Weight in a distant band can pull a mark far out, and the centre too.", "Densities of states are of both spins, and are converged to about 5%, except beside narrow peaks and in dips. Those at the Fermi level are averaged over about 0.1 eV, so beside a steep edge they take in its tail.", "The rest of the states lies in shells that aren't named, such as most elements' outer s, or in no orbital, as between the atoms. Most metals' empty p shells aren't projected on, so their neighbours' counts and shares take in part of that weight.", "The empty d shell of Ba is projected on for the shares, and not for the counts.", "The d shell of Ba is wide enough to take in part of the neighbours' states, so its weight at the Fermi level can be too high.", "These states are calculated without spin–orbit coupling, which would split Ba 5p.", "The remaining notes are on the crystal's structure and ground state.", "r²SCAN+rVV10 can give a metal moments that are too large, or that the real one lacks, and can choose the wrong order."], "caution": "The crystal's structure or ground state is in some doubt; see the notes after the results.", "structure": {"cell": {"a": 6.954, "b": 4.801, "c": 16.255}, "sites": [["Ba", "4c", 0.1356, 0.25, 0.1665], ["Ba", "4c", 0.3606, 0.25, 0.9069], ["Ag", "4c", 0.386, 0.25, 0.5162]], "relaxed_in": "r²SCAN+rVV10", "starting_structure": "a calculated one from the Alexandria database"}, "values": {"filled_shells": {"Ba 5p": {"electrons_per_atom": 6.0, "centre_eV": -14.57, "lower_mark_eV": -14.8, "upper_mark_eV": -14.4}, "Ag 4d": {"electrons_per_atom": 9.9, "centre_eV": -5.06, "lower_mark_eV": -5.5, "upper_mark_eV": -4.6}}, "states_at_the_fermi_level_per_eV_per_atom": 0.92, "mean_states_per_eV_per_atom_in_ranges_from_the_fermi_level": {"−1.5 to 0 eV": 0.62, "−0.3 to 0 eV": 0.77, "0 to 0.3 eV": 1.01, "0 to 1.5 eV": 1.48}, "shares_at_the_fermi_level_percent": {"Ba 5d": 75, "Ag 4d": 1, "the rest": 24}, "states_at_the_fermi_level_per_eV_per_atom_of_its_element": {"Ba 5d": 1.03, "Ag 4d": 0.026}}, "ground_state": {"method": "r²SCAN+rVV10", "program": "our DFT code", "energy_above_hull_meV_per_atom": 7, "magnetic_order": "ferromagnetic"}, "notes_on_the_results": {"notes": ["Within 1.5 eV of the Fermi level the density of states, per eV and atom and averaged over about 0.1 eV, is highest (1.91) at +0.70 eV. Within 1.5 eV of the Fermi level it is lowest (0.34) at the lower end of that range.", "The remaining notes are on the crystal's structure and ground state.", "Another structure of this formula, one built by analogy with a form of Mg₂Ag, in space group I4/mmm, lies 6 meV per atom below the crystal.", "In its magnetic order, a distortion shifts atoms by up to 0.02 Å, which is averaged out in the structure that is given."]}, "run_times": {"this_property": ["Our DFT code, r²SCAN+rVV10 single point with density of states, 4 runs (24 atoms, 280-point k-mesh for the density of states, spin-polarised): from 19 min (60 k-points) to 2.4 h (192 k-points) on 32 vCPUs, summing to 4.3 h.", "Our DFT code, r²SCAN+rVV10 single point with density of states, 2 runs (24 atoms, 192 k-points, 280-point k-mesh for the density of states, spin-polarised): 2.2 h each on 16 vCPUs (AMD EPYC).", "Our DFT code, r²SCAN+rVV10 single point with density of states, with its SCF unconverged, 2 runs (24 atoms, 192 k-points, 280-point k-mesh for the density of states, spin-polarised): 1.9 to 2.3 h each on 16 vCPUs (AMD EPYC).", "Together these used 276 vCPU-hours.", "Of these, the runs added for the analysis of the shells (methods run: r²SCAN+rVV10) used 117 vCPU-hours.", "Of these, the runs added for the analysis of the Fermi level (methods run: r²SCAN+rVV10) used 160 vCPU-hours.", "A calculation may also rest on runs that weren't added for it."]}}